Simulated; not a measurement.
{"series": "Defects between the atoms in AlP, at a charge of +2, as scatterers of heat", "what_changes": "the guest", "about": "These values are gathered from the members' own records, and the series may have further members that aren't given here. A pair of members is compared in the methods that have both. The methods disagree on it if two put it in opposite orders, each by more than any stated margin, and it's otherwise too close to tell if one is within that margin. Signs are counted likewise. A percentage is null where the mean size is within the margin. Agreement between methods doesn't show that they're right.", "quantities": [{"quantity": "the thermal resistivity that 1e20 defects per cm³ add at 300 K, in m K/kW", "methods_and_checks": ["Each value is from VASP's force constants in that method, our T-matrix for one defect, and phono3py's Boltzmann equation, with our own sum over the three lowest branches. HSE06 and PBEsol take part of their force constants from r²SCAN, so the three aren't independent. Scattering by free carriers is left out, and for dopants that give them the measured added resistivity is typically four times r²SCAN's. For other impurities r²SCAN's is typically off by a factor of 1.6, either way. Both missed our pass mark of 1.5. Defects nearly always lower the conductivity, so the tally of signs says little here."], "members": [{"member": "Mg", "r²SCAN": 6.14, "HSE06": 6.05, "PBEsol": 6.07}, {"member": "Si", "note": "It's rough in r²SCAN and HSE06, for a reason that its own record gives.", "r²SCAN": 15.7, "HSE06": 15.6, "PBEsol": 15.6}, {"member": "Zn", "r²SCAN": 12.7, "HSE06": 12.8, "PBEsol": 13.2}], "agreement": {"all methods": {"on_each_member's_sign": {"agree": 3, "disagree": 0}, "on_each_pair's_order": {"agree": 3, "disagree": 0}}, "HSE06 against r²SCAN": {"on_each_member's_sign": {"agree": 3, "disagree": 0}, "on_each_pair's_order": {"agree": 3, "disagree": 0}, "mean_difference": -0.03, "mean_absolute_difference_as_percent_of_the_mean_size": 0.8, "mean_absolute_difference_in_changes_between_members_as_percent_of_their_mean_size": 2.1}, "PBEsol against r²SCAN": {"on_each_member's_sign": {"agree": 3, "disagree": 0}, "on_each_pair's_order": {"agree": 3, "disagree": 0}, "mean_difference": 0.11, "mean_absolute_difference_as_percent_of_the_mean_size": 1.9, "mean_absolute_difference_in_changes_between_members_as_percent_of_their_mean_size": 6.3}}}, {"quantity": "the fall in the conductivity, as a mean over directions, at 300 K with 1e20 defects per cm³, in per cent", "methods_and_checks": ["Each value is from VASP's force constants in that method, our T-matrix for one defect, and phono3py's Boltzmann equation, with our own sum over the three lowest branches. HSE06 and PBEsol take part of their force constants from r²SCAN, so the three aren't independent. Scattering by free carriers is left out, and for dopants that give them the measured added resistivity is typically four times r²SCAN's. For other impurities r²SCAN's is typically off by a factor of 1.6, either way. Both missed our pass mark of 1.5. Defects nearly always lower the conductivity, so the tally of signs says little here."], "members": [{"member": "Mg", "r²SCAN": 39.7, "HSE06": 39.3, "PBEsol": 33.8}, {"member": "Si", "note": "It's rough in r²SCAN and HSE06, for a reason that its own record gives.", "r²SCAN": 62.7, "HSE06": 62.5, "PBEsol": 56.9}, {"member": "Zn", "r²SCAN": 57.8, "HSE06": 57.8, "PBEsol": 52.7}], "agreement": {"margin": 1.0, "all methods": {"on_each_member's_sign": {"agree": 3, "disagree": 0}, "on_each_pair's_order": {"agree": 3, "disagree": 0}}, "HSE06 against r²SCAN": {"on_each_member's_sign": {"agree": 3, "disagree": 0}, "on_each_pair's_order": {"agree": 3, "disagree": 0}, "mean_difference": -0.2, "mean_absolute_difference_as_percent_of_the_mean_size": 0.4, "mean_absolute_difference_in_changes_between_members_as_percent_of_their_mean_size": 1.7}, "PBEsol against r²SCAN": {"on_each_member's_sign": {"agree": 3, "disagree": 0}, "on_each_pair's_order": {"agree": 3, "disagree": 0}, "mean_difference": -5.6, "mean_absolute_difference_as_percent_of_the_mean_size": 10.5, "mean_absolute_difference_in_changes_between_members_as_percent_of_their_mean_size": 3.5}}}]}